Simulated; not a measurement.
{"formula": "Y2CoRh", "space_group": "P4/mmm", "property": "electric field gradients and quadrupole couplings", "method": {"name": "r²SCAN", "program": "dft", "known_error": "In our tests on 74 crystals, none a known magnet or with a U, 83 quadrupole couplings lay typically 10% from the measured ones, but small ones can be far off, and in four salts with nearly degenerate d orbitals Fe's Mössbauer splittings were mostly 1.6 to 3 times too large."}, "notes": ["The gradients are for atoms at rest. Vzz is the tensor's principal value of largest size. A coupling is the size of eQVzz/h, for the isotope's tabulated quadrupole moment Q (Stone, IAEA, INDC(NDS)-0833, 2021).", "The gradients are those of the magnetic state, whose order, uneven filling of the orbitals or slight distortion can give a site a gradient or an asymmetry that the structure's symmetry forbids. Where it makes a site's atoms differ, the largest is given. An NQR line leaves out the hyperfine field of that order, which would split it.", "The remaining notes are on the crystal's structure and ground state.", "r²SCAN puts the magnetic metals Cr, Fe and Co too low in energy beside many of their compounds, so one that has been made can seem unstable, most of all where that element is among its competing phases.", "r²SCAN can give a metal moments that are too large, or that the real one lacks, and can choose the wrong order."], "caution": "Some of these results are doubtful; see the notes after them.", "values": {"sites": {"Y": {"Vzz_1e21_V_per_m2": -2.93, "asymmetry": 0.69}, "Co": {"Vzz_1e21_V_per_m2": -0.14, "asymmetry": 0.0, "Vzz_axis": "along c", "isotope": "59Co", "quadrupole_coupling_size_MHz": 1.42, "highest_NQR_line_MHz": 0.304}, "Rh": {"Vzz_1e21_V_per_m2": 1.91, "asymmetry": 0.0}}}, "structure": {"cell": {"a": 4.826, "c": 3.393}, "sites": [["Y", "2e", 0, 0.5, 0.5], ["Co", "1a", 0, 0, 0], ["Rh", "1c", 0.5, 0.5, 0]], "relaxed_in": "r²SCAN", "starting_structure": "a calculated one from the Alexandria database"}, "ground_state": {"method": "r²SCAN", "program": "dft", "energy_above_hull_meV_per_atom": 37, "magnetic_order": "antiferromagnetic"}, "notes_on_the_results": {"notes": ["By Löwdin's projections, Co's d orbitals hold 7.85 electrons, and dxy + dx²−y² − (dxz + dyz)/2 − dz² is 0.00, with z along the axis of Vzz. These counts move charge from anions to cations, so they compare only between sites with like neighbours, and to about 0.03 electron. A positive imbalance makes Vzz more positive, but uneven p orbitals, which aren't counted, often outweigh it.", "At Y and Rh, a coarser mesh of k-points may change the gradient by up to a quarter, or by 0.04 × 10²¹ V/m² where it is small."]}, "run_times": {"this_property": ["r²SCAN single point with electric field gradients, 2 runs (8 atoms, spin-polarised): 40 s (1,176 k-points) and 52 s (2,448 k-points) on 16 vCPUs (AMD EPYC).", "r²SCAN single point (8 atoms, 500 k-points, spin-polarised): 2.2 min on 4 vCPUs (Intel Xeon).", "Together these used 33 vCPU-minutes."]}}